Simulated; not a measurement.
{"formula": "MoCo2Pt", "space_group": "I-4m2", "property": "Bader charges", "method": {"name": "r²SCAN, with Bader's analysis of the density", "program": "our DFT code", "known_error": "In our tests on over 100 crystals, our DFT code's and VASP's mean charges of an element differed by 0.01 e in the median, and by about 0.3 e at most, in perchlorates, where our DFT code's match a calculation with all the electrons."}, "notes": ["Sites are numbered by element in the order of the structure's list, and are given only where an element's atoms differ by 0.05 e or more.", "A Bader charge is not an oxidation state: in a salt it's usually smaller, and in an alloy it also counts how the atoms share the space.", "Our own script averages the atoms' charges, and gives any maximum of the density on a bond between two like atoms of a non-metal or metalloid to those atoms.", "Electrons between the atoms, as in an electride, count as an atom's unless the density has a maximum there.", "The values leave out spin–orbit coupling.", "The remaining notes are on the crystal's structure and ground state.", "r²SCAN puts the magnetic metals Cr, Fe and Co too low in energy beside many of their compounds, so one that has been made can seem unstable, most of all where that element is among its competing phases.", "r²SCAN can give a metal moments that are too large, or that the real one lacks, and can choose the wrong order."], "structure": {"cell": {"a": 3.713, "c": 7.574}, "sites": [["Mo", "2a", 0, 0, 0], ["Co", "2b", 0, 0, 0.5], ["Co", "2c", 0, 0.5, 0.25], ["Pt", "2d", 0, 0.5, 0.75]], "relaxed_in": "r²SCAN", "starting_structure": "a calculated one from the Alexandria database"}, "values": {"mean_charges_e": {"Mo": 0.87, "Co": 0.1, "Pt": -1.06}, "charges_of_unlike_sites_e": {"Co1": 0.13, "Co2": 0.07}, "mean_basin_volumes_Å3": {"Mo": 12.9, "Co": 10.9, "Pt": 17.5}}, "ground_state": {"method": "r²SCAN", "program": "our DFT code", "energy_above_hull_meV_per_atom": 116, "magnetic_order": "ferromagnetic"}, "run_times": {"this_property": ["Our DFT code, r²SCAN single point with Bader charges (4 atoms, 4,800 k-points, spin-polarised): 1.8 min on 4 vCPUs (AMD EPYC)."]}}